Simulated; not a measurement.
{"formula": "Ag4Zn", "space_group": "I4/m", "property": "Bader charges", "method": {"name": "r²SCAN, with Bader's analysis of the density", "program": "our DFT code", "known_error": "In our tests on over 100 crystals, our DFT code's and VASP's mean charges of an element differed by 0.01 e in the median, and by about 0.3 e at most, in perchlorates, where our DFT code's match a calculation with all the electrons."}, "notes": ["A Bader charge is not an oxidation state: in a salt it's usually smaller, and in an alloy it also counts how the atoms share the space.", "Our own script averages the atoms' charges, and gives any maximum of the density on a bond between two like atoms of a non-metal or metalloid to those atoms.", "Electrons between the atoms, as in an electride, count as an atom's unless the density has a maximum there."], "structure": {"cell": {"a": 6.382, "c": 4.087}, "sites": [["Ag", "8h", 0.202, 0.3964, 0], ["Zn", "2a", 0, 0, 0]], "relaxed_in": "r²SCAN", "starting_structure": "a calculated one from the Alexandria database"}, "values": {"mean_charges_e": {"Ag": -0.08, "Zn": 0.33}, "mean_basin_volumes_Å3": {"Ag": 17.4, "Zn": 13.8}}, "ground_state": {"method": "r²SCAN", "program": "our DFT code", "energy_above_hull_meV_per_atom": 16, "magnetic_order": "none"}, "run_times": {"this_property": ["Our DFT code, r²SCAN single point with Bader charges (5 atoms, 1,215 k-points): 17 s on 4 vCPUs (AMD EPYC)."]}}